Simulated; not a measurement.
{"formula": "Mg3Rh2AgIn3", "space_group": "P-62m", "property": "plasma frequency and Fermi velocity", "method": {"name": "r²SCAN", "program": "The DFT code and BoltzTraP2 26.3.1", "known_error": "In our tests on 28 metals, its plasma frequencies missed the measured ones by 13% in the median and were mostly too high, most of all in the magnets Fe and FeSn, at 1.7 and 2.6 times the measured."}, "notes": ["BoltzTraP2 interpolated the bands from 285 irreducible k-points. The sums over the Fermi surface are at 300 K, without spin–orbit coupling. The plasma frequency is Drude's, unscreened. All electrons are taken to have one mean free path λ, which isn't calculated. Correlations that make electrons heavier are left out."], "structure": {"cell": {"a": 7.669, "c": 3.199}, "sites": [["Mg", "3f", 0.2914, 0, 0], ["Rh", "2c", "1/3", "2/3", 0], ["Ag", "1b", 0, 0, 0.5], ["In", "3g", 0.6174, 0, 0.5]], "relaxed_in": "r²SCAN", "starting_structure": "a calculated one from the Alexandria database"}, "values": {"plasma_frequency_eV": 4.46, "rms_fermi_velocity_1e5_m_per_s": 5.97, "resistivity_times_mean_free_path_1e-16_ohm_m2": 16.2, "lowest_plasma_frequency_eV": 3.86, "highest_plasma_frequency_eV": 4.73, "resistivity_times_mean_free_path_along_best_axis_1e-16_ohm_m2": 15.8, "resistivity_times_mean_free_path_along_worst_axis_1e-16_ohm_m2": 17.1}, "ground_state": {"method": "r²SCAN", "program": "dft", "energy_above_hull_meV_per_atom": 82, "magnetic_order": "none"}, "notes_on_the_results": {"notes": ["The plasma frequency is 4.73 eV in the ab plane and 3.86 along c, with a root mean square of 4.46. On their own k-mesh, these sums have 0.39 states per eV and atom at the Fermi level.", "The resistivity times λ is 15.8 × 10⁻¹⁶ Ω m² in the ab plane and 17.1 along c, with a harmonic mean of 16.2."]}, "run_times": {"this_property": ["r²SCAN single point with band energies, 2 runs (9 atoms, 300 k-points): 20 s (bands at 56 k-points) and 29 s (bands at 132 k-points) on 4 vCPUs (AMD EPYC).", "r²SCAN single point with band energies, 3 runs (9 atoms, 300 k-points): from 12 s (bands at 285 k-points) to 20 s (bands at 320 k-points) on 16 vCPUs (AMD EPYC), summing to 47 s.", "BoltzTraP2, band interpolation and Boltzmann transport, 3 runs (9 atoms, 5 bands): from 9 s (56 irreducible k-points) to 11 s (132 irreducible k-points) on 4 vCPUs (AMD EPYC), summing to 30 s.", "Together these used 18 vCPU-minutes."]}}